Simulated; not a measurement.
{"formula": "Y2Ni5Si4", "space_group": "Fmmm", "property": "plasma frequency and Fermi velocity", "method": {"name": "r²SCAN", "program": "The DFT code and BoltzTraP2 26.3.1", "known_error": "In our tests on 28 metals, its plasma frequencies missed the measured ones by 13% in the median and were mostly too high, most of all in the magnets Fe and FeSn, at 1.7 and 2.6 times the measured."}, "notes": ["BoltzTraP2 interpolated the bands from 561 irreducible k-points. The sums over the Fermi surface are at 300 K, without spin–orbit coupling. The plasma frequency is Drude's, unscreened. All electrons are taken to have one mean free path λ, which isn't calculated. Correlations that make electrons heavier are left out."], "structure": {"cell": {"a": 5.309, "b": 9.209, "c": 13.159}, "sites": [["Y", "8i", 0, 0, 0.3603], ["Ni", "4a", 0, 0, 0], ["Ni", "8e", 0.25, 0.25, 0], ["Ni", "8f", 0.25, 0.25, 0.25], ["Si", "16m", 0, 0.1512, 0.1317]], "relaxed_in": "r²SCAN", "starting_structure": "a calculated one from the Alexandria database"}, "values": {"plasma_frequency_eV": 3.7, "rms_fermi_velocity_1e5_m_per_s": 3.54, "resistivity_times_mean_free_path_1e-16_ohm_m2": 13.1, "lowest_plasma_frequency_eV": 3.4, "highest_plasma_frequency_eV": 4.03, "resistivity_times_mean_free_path_along_best_axis_1e-16_ohm_m2": 10.2, "resistivity_times_mean_free_path_along_worst_axis_1e-16_ohm_m2": 15.3}, "ground_state": {"method": "r²SCAN", "program": "dft", "energy_above_hull_meV_per_atom": 103, "magnetic_order": "none"}, "notes_on_the_results": {"notes": ["The plasma frequency is 4.03 eV along a, 3.65 along c and 3.40 along b, with a root mean square of 3.70. On their own k-mesh, these sums have 0.61 states per eV and atom at the Fermi level.", "The resistivity times λ is 10.2 × 10⁻¹⁶ Ω m² along a, 15.2 along b and 15.3 along c, with a harmonic mean of 13.1."]}, "run_times": {"this_property": ["r²SCAN single point with band energies, 5 runs (11 atoms, 324 k-points): from 7 s (bands at 90 k-points) to 25 s (bands at 320 k-points) on 16 vCPUs, summing to 77 s.", "BoltzTraP2, band interpolation and Boltzmann transport, 3 runs (11 atoms, 6 bands): from 5 s (90 irreducible k-points) to 5 s (561 irreducible k-points) on 4 vCPUs (Intel Xeon), summing to 15 s.", "Together these used 22 vCPU-minutes."]}}